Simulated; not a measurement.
{"formula": "RbPtOsO6", "space_group": "Imma", "property": "Mössbauer parameters", "of": {"nucleus": "189Os"}, "method": {"name": "r²SCAN", "program": "dft", "known_error": "These runs use the DFT code's usual PAW data, as the ground state did."}, "notes": ["The parameters are for atoms at rest. Velocities are for the γ ray of 36.2 keV. The coupling is eQVzz, for the ground level's tabulated quadrupole moment Q of +860 mb (Stone, IAEA, INDC(NDS)-0833, 2021).", "The hyperfine field rests on the calculated magnetic order, leaves out its orbital and dipolar parts, which can be as large, and isn't given as a value. It has hardly been tested at this nucleus, and may be several times off.", "The isomer shift is against a source of ¹⁸⁹Ir, from the density at the nucleus by a straight line that is fitted to the measured shifts of 5 sites. So few sites, none of them in an alloy, make the known error itself unsure, and three of them are complex ions, which we calculated in salts of our own choice. We haven't compared this nucleus's calculated couplings with measured ones.", "Spin–orbit coupling is left out, which can move the gradients at and beside Pt and Os. In our tests it moved some heavy elements' by next to nothing, and Bi's in Bi₂Se₃ by over half.", "The gradients are those of the magnetic state, whose order, uneven filling of the orbitals or slight distortion can give a site a gradient or an asymmetry that the structure's symmetry forbids.", "The remaining notes are on the crystal's structure and ground state.", "Without a U, r²SCAN can turn an insulating oxide or halide with moments into a metal.", "r²SCAN can give a metal moments that are too large, or that the real one lacks, and can choose the wrong order."], "caution": "The crystal's structure or ground state is in some doubt; see the notes after the results.", "structure": {"cell": {"a": 7.039, "b": 7.231, "c": 10.043}, "sites": [["Rb", "4e", 0, 0.25, 0.6299], ["Pt", "4c", 0.25, 0.25, 0.25], ["Os", "4a", 0, 0, 0], ["O", "4e", 0, 0.25, 0.3359], ["O", "4e", 0, 0.25, 0.954], ["O", "16j", 0.189, 0.0414, 0.1274]], "relaxed_in": "r²SCAN", "starting_structure": "a calculated one from the Alexandria database"}, "values": {"sites": {"Os": {"isomer_shift_mm_per_s": -1.29, "quadrupole_coupling_mm_per_s": -11.82, "Vzz_1e21_V_per_m2": -16.6, "asymmetry": 0.65, "Vzz_axis": "at 53° to its shortest bond (to O)", "contact_hyperfine_field_T": null}}}, "ground_state": {"method": "r²SCAN", "program": "dft", "energy_above_hull_meV_per_atom": 47, "magnetic_order": "ferromagnetic", "kind_of_order_is_decided_in_this_method": false}, "notes_on_the_results": {"notes": ["At Os the calculation gives a contact hyperfine field of −2.8 T, counted as positive along the crystal's net spin moment.", "By Löwdin's projections in the DFT code, Os's d orbitals hold 5.58 electrons, and dxy + dx²−y² − (dxz + dyz)/2 − dz² is −0.12, with z along the axis of Vzz. These counts move charge from anions to cations, so they compare only between sites with like neighbours, and to about 0.03 electron. A positive imbalance makes Vzz more positive, but uneven p orbitals, which aren't counted, often outweigh it.", "The remaining notes are on the crystal's structure and ground state.", "The magnetic order is undecided, since the lowest states are too close to rank with confidence."]}, "run_times": {"this_property": ["r²SCAN single point with electric field gradients (18 atoms, 9×9×9 k-mesh, spin-polarised): 1.8 min on 16 vCPUs (Intel Xeon).", "r²SCAN single point with electric field gradients on a coarser k-mesh as a check (18 atoms, 7×7×7 k-mesh, spin-polarised): 91 s on 4 vCPUs (Intel Xeon).", "r²SCAN single point (18 atoms, 384 k-points, spin-polarised): 80 s on 16 vCPUs (Intel Xeon).", "Together these used 56 vCPU-minutes."]}}